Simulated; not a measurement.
{"formula": "SnO2", "space_group": "P4_2/mnm", "property": "relaxed structure and ground state", "method": {"name": "BLYP", "program": "dft", "in_general": "The crystal is relaxed with density functional theory in a plane-wave PAW code, using BLYP, a GGA functional, with spin. DFT starts from a learned potential's guess (PET-MAD or PET-OMat) where that lies near the starting structure, and from the starting structure too where the guess goes far. A few collinear magnetic orders are tried wherever a moment survives, and the relaxation keeps the starting symmetry unless such an order lowers it. All this is at 0 K, for perfectly ordered crystals, without zero-point energy, spin–orbit coupling, a Hubbard U or long-range dispersion forces."}, "structure": {"cell": {"a": 4.88, "c": 3.265}, "sites": [["Sn", "2a", 0, 0, 0], ["O", "4f", 0.3068, 0.3068, 0]], "relaxed_in": "BLYP", "starting_structure": "a measured one from the Crystallography Open Database", "before_relaxation": {"space_group": "P4_2/mnm", "cell": {"a": 4.737, "c": 3.186}, "sites": [["Sn", "2a", 0, 0, 0], ["O", "4f", 0.3056, 0.3056, 0]]}}, "values": {"volume_Å3_per_atom": 12.96, "density_g_per_cm3": 6.44, "formation_energy_eV_per_atom": -1.544, "band_gap_eV": 0.4, "least_direct_gap_eV": 0.4, "magnetic_order": "none"}, "measured": ["Measured at an unlisted temperature: a = 4.737 Å and c = 3.186 Å (Bolzan et al., Acta Crystallographica B, 1997; COD 2101853). The relaxed volume is 8.8% larger. In the measured cell, the relaxed fractional coordinates put every atom within 0.01 Å of its measured place."], "notes_on_the_results": {"notes": ["Relaxed SnO₂: space group P4_2/mnm, 6 atoms in the primitive cell, 12.96 Å³ per atom, 6.44 g/cm³", "Neighbours: Sn has 6 O (4 at 2.11 and 2 at 2.12 Å) [SnO₆ octahedron, angles 78 to 102°]. O has 3 Sn (2 at 2.11 and 1 at 2.12 Å). The shortest Sn–Sn distance is 3.27 Å.", "Formation energy: −1.544 eV per atom, from grey Sn (space group Fd-3m) and O₂ molecules.", "Magnetism: no moments survive from a start with parallel spins.", "Band gap (BLYP): 0.40 eV, direct, at Γ."]}, "run_times": {"this_calculation": ["BLYP single point, 2 runs (6 atoms): 3 s (175 k-points, spin-polarised) and 3 s (504 k-points) on 4 vCPUs (Intel Xeon).", "BLYP relaxation, 2 runs (6 atoms): 3 s (216 k-points, 2 steps) and 7 s (175 k-points, 8 steps) on 4 vCPUs (Intel Xeon).", "BLYP single point with band energies, 2 runs (6 atoms, 300 k-points): 2 s (bands at 3 k-points) and 4 s (bands at 163 k-points) on 4 vCPUs (Intel Xeon).", "Together these used 88 vCPU-seconds."]}}